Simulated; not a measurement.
{"formula": "NaNi2CoF8", "space_group": "Cmmm", "property": "relaxed structure and formation energy", "method": {"name": "r²SCAN+U (U = 2.4 eV on Ni and 2.3 eV on Co)", "program": "dft", "known_error": "On oxides and halides with a U in our tests, it missed measured formation enthalpies by 0.03 eV per atom and volumes by 1% on average. Its competing phases and elements may have used any of our builds. Put on one zero, their energies agreed within 0.13 meV per atom in nine of ten, but about one magnetic run in fifty ended in another state."}, "notes": ["A learned potential took the relaxation's first steps, and DFT finished it. No distortion of lower symmetry was looked for, except any that an order of spins or orbitals brings, so the crystal may be unstable against one.", "The hull is built from a list of measured and predicted phases of these elements, in the same method. Most of those were relaxed by a learned potential and then loosely by DFT, which in a few left the potential's cell as it was.", "The energies of the metals with a U, and of O₂, F₂ and Cl₂, each have a shift that is fitted to measured formation enthalpies.", "In our tests on fluorides of Cr and Co, the method favoured the metal's higher valence by about 0.2 eV per metal atom, which bears on the energy above the hull.", "A label such as F1 counts that element's sites, in the structure's order.", "The formation energy is relative to bcc Na, Ni's fitted energy, Co's fitted energy and F₂'s fitted energy.", "Our list of phases has no other structure of this formula, so none was compared.", "Its gap is called direct or indirect in the zone of the magnetic cell, which is twice as large as the crystal's primitive cell and folds its bands.", "In our tests on five chlorides and bromides, the gap in r²SCAN with a U was up to 1.5 eV too narrow. We have tested no fluoride, whose gap may be several eV too narrow.", "r²SCAN+U can choose the wrong magnetic order, or give one to a crystal that really has none."], "caution": "Some of these results are doubtful; see the notes after them.", "structure": {"cell": {"a": 6.668, "b": 6.731, "c": 6.22}, "sites": [["Na", "2a", 0, 0, 0], ["Ni", "4l", 0, 0.5, 0.2501], ["Co", "2d", 0, 0, 0.5], ["F", "4i", 0, 0.3181, 0], ["F", "4j", 0, 0.2972, 0.5], ["F", "8o", 0.2012, 0, 0.285]], "relaxed_in": "r²SCAN+U (U = 2.4 eV on Ni and 2.3 eV on Co)", "before_relaxation": {"source": "a calculated one from the Alexandria database", "space_group": "Cmmm", "cell": {"a": 6.752, "b": 6.807, "c": 6.308}, "sites": [["Na", "2a", 0, 0, 0], ["Ni", "4l", 0, 0.5, 0.2491], ["Co", "2d", 0, 0, 0.5], ["F", "4i", 0, 0.3183, 0], ["F", "4j", 0, 0.2978, 0.5], ["F", "8o", 0.1992, 0, 0.2858]]}}, "values": {"formation_energy_eV_per_atom": -2.365, "energy_above_hull_meV_per_atom": 33, "band_gap_eV": 1.54, "gap_is_direct": true, "least_direct_gap_eV": 1.54, "density_g_per_cm3": 4.18, "volume_Å3_per_atom": 11.63, "magnetic_order": "antiferromagnetic", "kind_of_order_is_decided_in_this_method": true, "net_moment_μB_per_formula_unit": 0.0, "dimensions_of_bonding": 3, "is_polar": false, "nearest_neighbours_Å": {"Co–F": 1.89, "Ni–F": 1.98, "Na–F": 2.14}, "neighbours": {"Na": "6 F (2 at 2.14 and 4 at 2.22 Å) [NaF₆ octahedron, angles 74 to 106°]", "Ni": "6 F (2 at 1.98, 2 at 2.00 and 2 at 2.07 Å) [NiF₆ octahedron, angles 76 to 100°]", "Co": "6 F (4 at 1.89 and 2 at 2.00 Å) [CoF₆ octahedron]", "F1": "2 Ni at 1.98 Å and 1 Na at 2.14 Å", "F2": "1 Co at 2.00 Å and 2 Ni at 2.07 Å", "F3": "1 Co at 1.89 Å, 1 Ni at 2.00 Å and 1 Na at 2.22 Å"}, "shortest_distances_of_other_pairs_Å": {"Ni–Ni": 3.11, "Na–Co": 3.11, "Ni–Co": 3.68, "Na–Ni": 3.68}, "lowest_mixture_of_other_formulas": [{"formula": "NiF2", "space_group": "P4_2/mnm", "share_of_atoms": 0.5, "formation_energy_eV_per_atom": -2.309, "structure_is_from": "the Materials Project"}, {"formula": "NaCoF4", "space_group": "P2_1/c", "share_of_atoms": 0.5, "formation_energy_eV_per_atom": -2.486, "structure_is_by_analogy": true}], "energy_above_that_mixture_meV_per_atom": 33}, "notes_on_the_results": {"notes": ["Through its 6 F, Na shares edges with 2 Co, and corners with 8 Ni. Through its 6 F, Ni shares edges with 2 Ni, and corners with 4 Na and 4 Co. Through its 6 F, Co shares edges with 2 Na, and corners with 8 Ni.", "Occupations of the d shells' natural orbitals, out of 1 for each spin, with U = 2.3 eV on Co and 2.4 eV on Ni: Ni, majority 1.00 × 4, 0.99 and minority 1.00 × 3, 0.10 × 2; Co, majority 1.00 × 3, 0.99 × 2 and minority 1.00, 0.29, 0.22, 0.11 × 2.", "The electrons with a U may settle in several states, and this is the lowest that a search found in this cell."]}, "run_times": {"relaxation_and_ground_state": ["The learned potential PET-OMat, first guess at the structure, which DFT may not use (12 atoms): 12 s on 4 vCPUs (Intel Xeon).", "r²SCAN+U single point, 21 runs: from 10 s (12 atoms, 72 k-points, light settings) to 43 s (12 atoms, 256 k-points, spin-polarised) on 4 vCPUs (Intel Xeon), summing to 8.6 min.", "r²SCAN+U single point, 3 runs (24 atoms, spin-polarised): from 12 s (32 k-points, light settings) to 15 s (128 k-points) on 16 vCPUs (Intel Xeon), summing to 40 s.", "r²SCAN+U search for the lowest filling of the orbitals, 3 runs (spin-polarised, light settings): from 24 s (24 atoms, 16 k-points) to 7.0 min (12 atoms, 3×3×3 k-mesh) on 4 vCPUs (Intel Xeon), summing to 12 min.", "r²SCAN+U relaxation, 4 runs (spin-polarised): from 10 s (12 atoms, 72 k-points, 5 steps) to 21 s (24 atoms, 32 k-points, 5 steps) on 16 vCPUs (Intel Xeon), summing to 56 s.", "r²SCAN+U single point with band energies, 2 runs (24 atoms, 128 k-points, spin-polarised): 17 s (bands at 4 k-points) and 40 s (bands at 68 k-points) on 16 vCPUs (Intel Xeon).", "Together these used 2.1 vCPU-hours."]}}